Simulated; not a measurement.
{"formula": "Ba3PtO4", "space_group": "I4/mmm", "property": "refractive index and optical absorption", "method": {"name": "r²SCAN by independent particles, moved to HSE06's gap, without excitons, local fields, phonons or spin–orbit coupling", "program": "dft", "known_error": "In our tests on 54 crystals with direct gaps over 1.2 eV, it missed the refractive index measured below the gap by 3% on average, while Abbe numbers were about a quarter too high, and absorption near the edge was often only half the measured."}, "notes": ["If p, d or f levels of Pt form a band edge, spin–orbit coupling mixes them, which can brighten a weak or forbidden transition, though not one that parity forbids, and can shrink the spread between polarisations.", "If this gap lies between the filled and the empty d levels of Pt, excitations within that shell can absorb light far below it.", "The onsets share the error of HSE06's gap. We have no test on such crystals, and in our tests on nine compounds of Pd, Pt or Ir without moments, none an oxide, fluoride or chloride, HSE06 missed the measured gap by 0.3 eV on average, either way.", "Coordinates of k are in the reciprocal axes of the conventional cell.", "The remaining notes are on the crystal's structure and ground state.", "In our tests on compounds of Rh, Ir, Pd, Pt or Au with oxygen or a halogen, the gap in r²SCAN was typically 30 to 50% narrower than HSE06's, which may itself be too wide.", "With spin–orbit coupling a gap in r²SCAN is usually too narrow, so it needn't be nearer the real one than the gap without."], "caution": "Some of these results are doubtful; see the notes after them.", "structure": {"cell": {"a": 6.399, "c": 7.113}, "sites": [["Ba", "2a", 0, 0, 0], ["Ba", "4d", 0, 0.5, 0.25], ["Pt", "2b", 0, 0, 0.5], ["O", "8h", 0.2742, 0.2742, 0]], "relaxed_in": "r²SCAN", "starting_structure": "a calculated one from the Alexandria database"}, "values": {"refractive_index_at_long_wavelengths": 2.19, "electronic_permittivity": 4.78, "refractive_index_at_589_nm": 2.27, "refractive_index_at_589_nm_by_polarisation": {"across c": 2.32, "along c": 2.17}, "birefringence_at_long_wavelengths": 0.118, "birefringence_at_589_nm": 0.143, "abbe_number": 18, "onset_of_direct_absorption_at_1_per_μm_eV": 3.17, "onset_above_band_gap_eV": 0.12, "onset_of_direct_absorption_at_10_per_μm_eV": 3.53, "direct_absorption_at_589_nm_per_μm": 0, "efficiency_of_an_ideal_solar_cell_0.5_μm_thick_by_direct_absorption_percent": 2.8}, "ground_state": {"method": "r²SCAN", "program": "dft", "energy_above_hull_meV_per_atom": 44, "magnetic_order": "none"}, "notes_on_the_results": {"notes": ["Every transition is moved up by 0.92 eV, which makes the least direct gap 3.07 eV, as in HSE06. That is also its band gap, to within 0.02 eV.", "The transition across r²SCAN's least direct gap, at the zone-boundary point k = (0.5, 0, 0.5), is weak: its Kane energy 2|p|²/m is 0.14 eV, as a mean over polarisations (0.21 across c and 0.00 along c). The first transition at that point whose mean Kane energy is 1 eV or more lies 1.93 eV higher.", "Some polarisation reaches 1 per μm at 3.12 eV, and at 3.46 eV all of them do, a spread of 0.34 eV. By axis, it is first reached at 3.12 eV across c and 3.46 eV along c. In between, the strongest absorption falls back to 1.5 per μm, at 3.37 eV.", "Up to 10 eV, the mean ε₂, smoothed, has peaks of 1.9 at 4.4 eV, 3.8 at 5.2 eV, 7.0 at 6.1 eV and 5.3 at 8.2 eV.", "Sunlight (AM1.5G) offers 1.6 mA/cm² above the band gap of 3.05 eV, of which a film 500 nm thick on a mirror, with no reflection at its front, absorbs 1.1. With only the radiative loss of a perfect absorber with that gap, a film's efficiency would be 2.8%.", "Spin–orbit coupling, which is left out, narrows the least direct gap by 0.18 eV, and may move the onsets by as much."]}, "run_times": {"this_property": ["HSE06 single point with band energies (8 atoms, 4×4×4 k-mesh, bands at 2 k-points): 14 s on 16 vCPUs (Intel Xeon).", "r²SCAN single point with independent-particle optics, 2 runs (8 atoms, 5×5×5 k-mesh): 9 s (1 k-point for the optics, 34 empty bands) and 2.2 min (50 empty bands) on 4 vCPUs (AMD EPYC).", "Together these used 13 vCPU-minutes."]}}